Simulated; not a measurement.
{"formula": "ZrV2O7", "space_group": "Pa-3", "property": "vacancy", "of": {"defect": "O vacancy", "site": ["O", "24d", 0.0636, 0.7051, 0.4082], "charge": 0}, "method": {"name": "r²SCAN supercell, relaxed in a fixed cell", "program": "dft", "known_error": "In 25 pure metals the vacancy's energy was 0.3 eV from the measured one on average and up to 1.1 eV off, and O's in twelve oxides 0.8 eV and up to 1.9; no alloy or metallic compound was checked, and of magnetic compounds only two oxides, whose O vacancies were 0.3 and 0.9 eV too high."}, "notes": ["It is in a supercell of 80 atoms that repeats every 12.6 Å.", "In the compound the chemical potential of O is at most its element's, and wherever it is lower, the vacancy costs less by as much.", "Only the neutral defect was calculated, though in a crystal with a gap a charged one may cost less.", "An element's sites are numbered in the order in which the structure lists them.", "The remaining notes are on the crystal's structure and ground state.", "In our tests on thirteen oxides of pentavalent V, the gap in r²SCAN was from 13% narrower than the measured one to 30% wider, and more often wider."], "structure": {"cell": {"a": 8.914}, "sites": [["Zr", "4a", 0, 0, 0], ["V", "8c", 0.3858, 0.3858, 0.3858], ["O", "4b", 0.5, 0.5, 0.5], ["O", "24d", 0.0636, 0.7051, 0.4082]], "relaxed_in": "r²SCAN", "starting_structure": "a calculated one from the Materials Project"}, "values": {"formation_energy_with_its_atom_put_in_its_element_eV": 4.94, "the_same_with_no_atom_moved_eV": 5.78, "element_as": "O₂ molecules", "change_of_net_moment_muB": 2.0}, "ground_state": {"method": "r²SCAN", "program": "dft", "energy_above_hull_meV_per_atom": 0, "magnetic_order": "none"}, "notes_on_the_results": {"notes": ["Of the sites that DFT relaxed, the cheapest is O2.", "Relaxing moves the nearest atom, V, by 0.22 Å outwards.", "The crystal's gap in r²SCAN is 2.98 eV, and the vacancy leaves 1.0 electrons in it, about 2.0 eV above the valence band, and 1.0 electrons in levels about 0.2 eV under the conduction band. In so small a cell, the vacancy's energy can lie 0.5 eV from a lone one's.", "A learned potential (PET-OMat) finds the crystal itself ready to distort, which may be its own error, so DFT started from the undistorted crystal. Other minima weren't looked for, and one may be lower. Also relaxed: O1, 0.16 eV higher (its largest move is O's 0.36 Å, its shortest new contact is V–V at 2.97 Å and its highest filled level lies about 1.6 eV above the valence band)."]}, "run_times": {"this_property": ["The learned potential PET-OMat, relaxations of a supercell with a vacancy (79 atoms, 2 defect positions): 3.9 min on 16 vCPUs (AMD EPYC).", "r²SCAN relaxation in a fixed cell, 4 runs (2×2×2 k-mesh): from 31 s (79 atoms, 6 steps) to 2.5 min (79 atoms, spin-polarised, 9 steps) on 16 vCPUs (AMD EPYC), summing to 5.1 min.", "r²SCAN single point, 8 runs: from 31 s (79 atoms, 2×2×2 k-mesh, spin-polarised) to 2.0 min (79 atoms, 16 k-points, spin-polarised) on 16 vCPUs, summing to 8.1 min.", "r²SCAN single point, 2 runs (40 atoms): 19 s (16 k-points) and 23 s (32 k-points) on 4 vCPUs (AMD EPYC).", "Together these used 4.6 vCPU-hours.", "Its runs, timed or not, include those on the perfect crystal, but not any shared ones behind its element's energy."]}}